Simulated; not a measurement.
{"formula": "C16H30Al2N2O2", "space_group": "P-1", "property": "orbital make-up of the electronic states", "method": {"name": "r²SCAN+rVV10, with Löwdin's projections of the states", "program": "our DFT code", "known_error": "In our tests on 61 crystals, our DFT code and VASP agreed within 0.05 eV on a centre and 1 point on a share nine times in ten, but another choice of orbitals often changes a share by 10 to 60% of itself, and typically moves a centre by 0.1 eV, or by 0.3 for an early metal's d and 0.7 for a metal's p."}, "notes": ["Our DFT code projects the states on free atoms' orbitals, made orthogonal by Löwdin's method, and our own script averages over energy, so counts and shares are approximate.", "A shell's centre is the mean energy of the middle 80% of its filled states, over all its element's atoms, and its marks are the means around their 10% and 90% points. Its count includes its share of the bonds, so a formally empty shell has one too.", "Energies are from the valence-band top, and states are counted down to −12 eV. A shell may have gaps between its marks, so its centre is a mean and needn't be a level. Weight in a distant band can pull a mark far out, and the centre too.", "The shares of the highest filled and the lowest empty state are means over any states that are degenerate with them. Those within 0.3 eV can differ, since a flatter band nearby can outweigh that state.", "The rest of the states lies in shells that aren't named, such as most elements' outer s, or in no orbital, as between the atoms.", "The remaining notes are on the crystal's structure and ground state.", "In a crystal of molecules, the gap in r²SCAN+rVV10 was typically 35 to 45% narrower than by G₀W₀ in our tests."], "caution": "Some of these results are doubtful; see the notes after them.", "values": {"filled_shells": {"N 2p": {"electrons_per_atom": 3.7, "centre_eV": -4.71, "lower_mark_eV": -9.2, "upper_mark_eV": -0.9}, "H 1s": {"electrons_per_atom": 0.7, "centre_eV": -5.64, "lower_mark_eV": -11.5, "upper_mark_eV": -3.3}, "Al 3p": {"electrons_per_atom": 1.1, "centre_eV": -4.35, "lower_mark_eV": -11.5, "upper_mark_eV": -1.0}, "C 2p": {"electrons_per_atom": 3.0, "centre_eV": -4.58, "lower_mark_eV": -8.0, "upper_mark_eV": -1.3}, "O 2p": {"electrons_per_atom": 4.8, "centre_eV": -4.48, "lower_mark_eV": -8.8, "upper_mark_eV": -1.5}}, "shares_within_0.3_eV_of_the_valence_band_top_percent": {"C 2p": 61, "N 2p": 18, "O 2p": 12, "H 1s": 4, "Al 3p": 2, "the rest": 5}, "shares_within_0.3_eV_of_the_conduction_band_bottom_percent": {"C 2p": 60, "N 2p": 16, "O 2p": 9, "H 1s": 9, "the rest": 5}, "shares_of_the_highest_filled_state_percent": {"C 2p": 61, "N 2p": 18, "O 2p": 11, "H 1s": 4, "Al 3p": 1, "the rest": 5}, "shares_of_the_lowest_empty_state_percent": {"C 2p": 60, "N 2p": 16, "H 1s": 10, "O 2p": 10, "Al 3p": 1, "the rest": 5}}, "structure": {"cell": {"a": 5.637, "b": 8.348, "c": 10.632, "alpha": 67.82, "beta": 80.47, "gamma": 72.55}, "sites": [["N", "2i", 0.128, 0.4364, 0.1698], ["H", "2i", -0.0118, 0.1151, 0.2451], ["H", "2i", 0.09, 0.1664, 0.6599], ["H", "2i", 0.1631, 0.6163, 0.9], ["H", "2i", 0.1682, 0.3725, 0.6007], ["H", "2i", 0.1693, 0.9065, 0.9766], ["H", "2i", 0.1344, 0.6828, 0.5829], ["H", "2i", 0.1947, 0.392, 0.9235], ["H", "2i", 0.1838, 0.1438, 0.0961], ["H", "2i", 0.2176, 0.8907, 0.5075], ["H", "2i", 0.281, 0.2059, 0.754], ["H", "2i", 0.3053, -0.0082, 0.2526], ["H", "2i", 0.3652, 0.7068, 0.4501], ["H", "2i", 0.4219, 0.7233, 0.974], ["H", "2i", 0.4327, 0.8576, 0.0651], ["H", "2i", 0.4817, 0.9292, 0.6349], ["Al", "2i", 0.1786, 0.6327, 0.206], ["C", "2i", 0.0591, 0.5154, 0.9272], ["C", "2i", 0.1177, 0.269, 0.6925], ["C", "2i", 0.1782, 0.121, 0.2043], ["C", "2i", 0.2447, 0.2667, 0.2296], ["C", "2i", 0.3096, 0.7959, 0.0396], ["C", "2i", 0.2878, 0.7456, 0.5389], ["C", "2i", 0.4318, 0.2128, 0.3225], ["C", "2i", 0.485, 0.6739, 0.6384], ["O", "2i", 0.4305, 0.4989, 0.3171]], "relaxed_in": "r²SCAN+rVV10", "starting_structure": "a measured one from the Crystallography Open Database"}, "ground_state": {"method": "r²SCAN+rVV10", "program": "our DFT code", "energy_above_hull_meV_per_atom": 193, "magnetic_order": "none"}, "notes_on_the_results": {"notes": ["What a shell has below the lowest energy that is counted, as in the 2s bands of N, O and F, is left out, so its count can be short. That limit may run through a band here, so the marks and centres of H 1s and Al 3p may depend on it.", "The remaining notes are on the crystal's structure and ground state.", "Its volume ends 7% smaller than in the measured structure from which it began. The calculation leaves out thermal and zero-point expansion."]}, "run_times": {"this_property": ["Our DFT code, r²SCAN+rVV10 single point with density of states (52 atoms, 60 k-points, 528-point k-mesh for the density of states): 75 s on 16 vCPUs (AMD EPYC)."]}}